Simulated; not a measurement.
{"formula": "Ag4Te3", "space_group": "Fd-3m", "property": "relaxed structure and formation energy", "method": {"name": "r²SCAN+rVV10", "program": "dft"}, "notes": ["A learned potential took the relaxation's first steps, and DFT finished it. No distortion of lower symmetry was looked for, except any that an order of spins or orbitals brings, so the crystal may be unstable against one.", "The values with spin–orbit coupling rest on a further run, with no atom moved. All the others leave it out.", "The hull is built from a list of measured and predicted phases of these elements, in the same method. Most of those were relaxed by a learned potential and then loosely by DFT, which in a few left the potential's cell as it was.", "In our tests the cohesive energies of 22 transition metals missed by 0.4 eV per atom on average, and a compound carries its elements' errors in proportion.", "The states at the Fermi level are averaged over about 0.1 eV.", "A label such as Te1 counts that element's sites, in the structure's order.", "The formation energy is relative to fcc Ag and trigonal Te.", "Our list of phases has no other structure of this formula, so none was compared."], "values": {"formation_energy_eV_per_atom": 0.064, "energy_above_hull_meV_per_atom": 133, "cohesive_energy_eV_per_atom": 2.82, "band_gap_eV": 0.0, "states_at_fermi_level_per_eV_per_atom": 0.19, "unenhanced_sommerfeld_coefficient_mJ_per_K2_per_mol_of_atoms": 0.44, "density_g_per_cm3": 6.88, "volume_Å3_per_atom": 28.07, "magnetic_order": "none", "formation_energy_with_spin_orbit_eV_per_atom": 0.069, "band_gap_with_spin_orbit_eV": 0.0, "states_at_fermi_level_with_spin_orbit_per_eV_per_atom": 0.2, "dimensions_of_bonding": 3, "is_polar": false, "nearest_neighbours_Å": {"Ag–Te": 2.68}, "neighbours": {"Ag": "4 Te (1 at 2.68 and 3 at 2.82 Å) [AgTe₄, with angles of 94 and 123°]", "Te1": "4 Ag at 2.68 Å", "Te2": "6 Ag at 2.82 Å"}, "shortest_distances_of_other_pairs_Å": {"Ag–Ag": 3.85}, "lowest_mixture_of_other_formulas": [{"formula": "Ag2Te", "space_group": "P2_1/c", "share_of_atoms": 0.857, "formation_energy_eV_per_atom": -0.081, "structure_is_from": "the Materials Project"}, {"formula": "Te", "share_of_atoms": 0.143}], "energy_above_that_mixture_meV_per_atom": 133}, "structure": {"origin_choice": 2, "cell": {"a": 11.627}, "sites": [["Ag", "32e", 0.2579, 0.2579, 0.2579], ["Te", "8a", 0.125, 0.125, 0.125], ["Te", "16d", 0.5, 0.5, 0.5]], "relaxed_in": "r²SCAN+rVV10", "before_relaxation": {"source": "a calculated one from the Alexandria database", "space_group": "Fd-3m", "origin_choice": 2, "cell": {"a": 11.799}, "sites": [["Ag", "32e", 0.2576, 0.2576, 0.2576], ["Te", "8a", 0.125, 0.125, 0.125], ["Te", "16d", 0.5, 0.5, 0.5]]}}, "notes_on_the_results": {"notes": ["Through its 4 Te, Ag shares edges with 3 Ag, and corners with 12 Ag (Ag–Te–Ag 94 to 180°).", "No lower state came from starting with parallel spins.", "Its electrons could fill whole bands, but these overlap the next by at least 1.16 eV."], "on_the_method": {"known_error": "On compounds with a large volume per atom in our tests, it missed measured formation enthalpies by 0.06 eV per atom and volumes by 1.7% on average. Its competing phases and elements may have used any of our builds. Put on one zero, their energies agreed within 0.13 meV per atom in nine of ten, but about one magnetic run in fifty ended in another state."}}, "run_times": {"relaxation_and_ground_state": ["The learned potential PET-MAD, first guess at the structure, which DFT may not use (14 atoms): 12 s on 4 vCPUs (AMD EPYC).", "r²SCAN+rVV10 single point, 5 runs (14 atoms): from 13 s (5×5×5 k-mesh, light settings) to 42 s (5×5×5 k-mesh, spin-polarised, light settings) on 4 vCPUs (Intel Xeon), summing to 1.8 min.", "r²SCAN+rVV10 relaxation (14 atoms, 5×5×5 k-mesh, 4 steps): 10 s on 16 vCPUs (Intel Xeon).", "r²SCAN+rVV10 single point with band energies (14 atoms, 5×5×5 k-mesh, bands at 29 k-points): 14 s on 16 vCPUs (Intel Xeon).", "r²SCAN+rVV10 single point with density of states (14 atoms, 4×4×4 k-mesh, 8×8×8 k-mesh for the density of states): 14 s on 16 vCPUs (Intel Xeon).", "r²SCAN+rVV10+SOC single point with density of states (14 atoms, 4×4×4 k-mesh, 8×8×8 k-mesh for the density of states): 45 s on 16 vCPUs (Intel Xeon).", "Together these used 30 vCPU-minutes."]}}